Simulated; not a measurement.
{"fragment": "CH3NC(CH3)O", "formula": "C3H6NO", "face": "Ir(111)", "about": "Part of a network of reactions for the thermal atomic layer deposition of Ir on itself. The slab was cut from the crystal at rev-vdW-DF2's lattice (a = 3.859 Å), and is 11.1 Å thick, with its lowest 67% of atoms held. In rev-vdW-DF2's tests of this slab with Cl, CO and an adatom, a finer k-mesh than the energies' moved an energy of adsorption by up to 0.02 eV (1.0%), a wider cell (where the site was the same) by 0.05 eV (2.3%), and more held layers by 0.06 eV (2.9%), where the percentages are of those energies' mean size.", "method": "Plane-wave PAW DFT. rev-vdW-DF2 made the structures and vibrations, from starts that learned potentials proposed, and r²SCAN+rVV10, optB88-vdW and RPBE are single points on those structures. optB88-vdW is close kin to rev-vdW-DF2, so their agreement shows little, and RPBE has no dispersion, so it binds large fragments too weakly. A star marks what is adsorbed. Each fragment is alone in its cell on a clean face, where a film that grows is crowded and rough. Energies are electronic, with no zero-point energy unless they say so. The slab is Ir96, with its lowest 64 atoms held, in a cell of 1.03 nm² by 30 Å, with a dipole correction. Its k-mesh is 2×2 shifted for structures and 3×3 shifted for energies, which are extrapolated from a Gaussian smearing of 0.2 eV. Each energy had a search for lower electronic states. rev-vdW-DF2's also tested for a magnet, and the other methods have spin only where it found one. Free molecules and solids were relaxed in rev-vdW-DF2 too, in cells and meshes of their own, and each method has one cutoff for them and the slab. Atoms count as bonded within 1.22 times the sum of their covalent radii plus 0.1 Å, and hollows of different stacking aren't told apart. Wavenumbers are with the slab held still, so by the reduced mass the stretch of a bond to one of its atoms is too low, by up to about half where that atom is much the lighter.", "search": "The learned potential PET-MAD relaxed 112 starts, which were made by docking it at random sites. It then tried 96 changes to the lowest. Another learned potential relaxed 144 more starts. DFT relaxed 2 of the proposed structures.", "known_errors": ["Against 9 binding energies of H, O and small molecules on Ru, Rh and Ir, derived from measurements, the mean absolute error was 0.33 eV (29% of the mean size) in rev-vdW-DF2, 0.49 (43%) in r²SCAN+rVV10, 0.33 (29%) in optB88-vdW and 0.29 (25%) in RPBE. In rev-vdW-DF2, all of them were too strong. RPBE's error is mostly that of NH₃ and two alkanes, which it binds too weakly or not at all. In rev-vdW-DF2, 7 differences between them of over 0.2 eV (0.61 on average) were 25% off, and 100% had the right sign. So rev-vdW-DF2 missed our pass mark (0.2 eV and 25%, with differences under 50% off and 85% right in sign). Trends between faces are barely tested. No measured case had a halogen, a precursor or a large ligand, or was on Mo or a compound.", "A random 75 early fragments were searched again, about three times as hard and from another seed. In rev-vdW-DF2 that found a state over 0.1 eV lower (3% of a mean formation energy) in 6 of them, by at most 0.8 eV. The larger ones among them had had about 50 to 65 starts on PET-MAD, where later ones have 112."], "first_starts_that_became_something_else_on_PET-MAD": {"CH3C(O)NCH2* + H*": 1}, "formation_energy_eV": {"reaction": "3 CH4(g) + NH3(g) + H2O(g) → CH3NC(CH3)O* + 5.5 H2(g)", "rev-vdW-DF2": 1.95, "r²SCAN+rVV10": 2.13, "optB88-vdW": 1.84, "RPBE": 3.62, "range": "1.78 eV, 75% of their mean size (0.29 eV without RPBE)", "signs": "agree"}, "in_rev-vdW-DF2": {"bonded": "N to 1 Ir; O to 1 Ir", "bonds_to_the_slab_Å": {"N5–Ir(s)": [2.07], "O11–Ir(s)": [2.06]}, "own_bonds_Å": {"C1–N5": 1.46, "N5–C6": 1.32, "C6–C7": 1.51, "C6–O11": 1.29}, "bader_charge_e": -0.33, "bader_charges_e": {"C1": 0.32, "N5": -1.08, "C6": 1.28, "C7": 0.03, "O11": -1.06}, "work_function_eV": {"clean": 5.75, "with_it": 4.56}, "d_band_centre_of_the_bonded_atoms_when_clean_eV": -2.13, "largest_move_of_a_slab_atom_Å": 0.11, "wavenumbers_cm-1": "49 74 80 118 160 192 255 289 292 388 558 594 613 847 996 1009 1083 1094 1112 1343 1361 1383 1411 1416 1440 1444 1502 2919 2959 2973 3019 3029 3066", "structure_Å": "C1 0.00 0.00 2.99; H2 0.18 -0.29 4.03; H3 -0.77 -0.67 2.57; H4 -0.40 1.03 2.96; N5 1.21 -0.09 2.17; C6 2.40 -0.09 2.75; C7 2.57 -0.03 4.24; H8 2.08 0.86 4.67; H9 3.64 0.01 4.46; H10 2.14 -0.92 4.73; O11 3.52 -0.13 2.10; Ir(s) 0.97 -0.11 0.11; Ir(s) 3.70 -0.11 0.06"}, "run_times": ["a search for a fragment's poses with the learned potential PET-MAD (107 atoms): 972 s on 16 vCPUs (Intel Xeon).", "relaxations with a learned potential, and not DFT (107 atoms): 32 s on one shared H100.", "rev-vdW-DF2 relaxation of a slab, 3 runs (96 to 107 atoms): 58 to 431 s each on 16 vCPUs (AMD EPYC).", "rev-vdW-DF2 single point on a slab, with a search for lower electronic states, 3 runs (96 to 107 atoms): 37 to 613 s each on 16 vCPUs (AMD EPYC).", "r²SCAN+rVV10 single point on a slab, with a search for lower electronic states, 2 runs (96 to 107 atoms): 276 to 1,201 s each on 16 vCPUs (AMD EPYC, Intel Xeon).", "optB88-vdW single point on a slab, with a search for lower electronic states, 2 runs (96 to 107 atoms): 70 to 336 s each on 16 vCPUs (AMD EPYC, Intel Xeon).", "RPBE single point on a slab, with a search for lower electronic states, 2 runs (96 to 107 atoms): 52 to 462 s each on 16 vCPUs (AMD EPYC, Intel Xeon).", "rev-vdW-DF2 force constants of an adsorbate by finite differences in the DFT code, 2 runs (107 atoms): 843 to 3,058 s each on 16 vCPUs (AMD EPYC, Intel Xeon)."]}